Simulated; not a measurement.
{"formula": "Sr2ZnO2BrCl", "space_group": "I4mm", "property": "relaxed structure and formation energy", "method": {"name": "r²SCAN", "program": "dft", "known_error": "On oxides and halides in our tests, it missed measured formation enthalpies by 0.07 eV per atom and volumes by 1% on average. Its competing phases and elements may have used any of our builds. Put on one zero, their energies agreed within 0.13 meV per atom in nine of ten, but about one magnetic run in fifty ended in another state."}, "notes": ["A learned potential took the relaxation's first steps, and DFT finished it. No distortion of lower symmetry was looked for, except any that an order of spins or orbitals brings, so the crystal may be unstable against one.", "The hull is built from a list of measured and predicted phases of these elements, in the same method. Most of those were relaxed by a learned potential and then loosely by DFT, which in a few left the potential's cell as it was.", "A label such as Sr1 counts that element's sites, in the structure's order.", "Our list of phases has no other structure of this formula, so none was compared.", "The gap of an oxide of Zn, Cd, In or tetravalent Sn in r²SCAN is often half the real one."], "structure": {"cell": {"a": 4.072, "c": 16.176}, "sites": [["Sr", "2a", 0, 0, 0], ["Sr", "2a", 0, 0, 0.2016], ["Zn", "2a", 0, 0, 0.6013], ["O", "4b", 0, 0.5, 0.0989], ["Br", "2a", 0, 0, 0.4136], ["Cl", "2a", 0, 0, 0.7686]], "relaxed_in": "r²SCAN", "before_relaxation": {"source": "a calculated one from the Open Quantum Materials Database", "space_group": "I4mm", "cell": {"a": 4.081, "c": 16.234}, "sites": [["Sr", "2a", 0, 0, 0], ["Sr", "2a", 0, 0, 0.2028], ["Zn", "2a", 0, 0, 0.6011], ["O", "4b", 0, 0.5, 0.0994], ["Br", "2a", 0, 0, 0.4144], ["Cl", "2a", 0, 0, 0.77]]}}, "values": {"formation_energy_eV_per_atom": -2.468, "energy_above_hull_meV_per_atom": 15, "cohesive_energy_eV_per_atom": 4.38, "band_gap_eV": 2.25, "gap_is_direct": false, "least_direct_gap_eV": 3.96, "density_g_per_cm3": 4.8, "volume_Å3_per_atom": 19.16, "magnetic_order": "none", "dimensions_of_bonding": 3, "is_polar": true, "nearest_neighbours_Å": {"Zn–O": 2.04, "Sr–O": 2.59, "Zn–Cl": 2.71, "Zn–Br": 3.04}, "neighbours": {"Sr1": "4 O at 2.59 Å, 4 Br at 3.20 Å, 1 Sr at 3.26 Å, 4 Zn at 3.31 Å and 1 Cl at 3.74 Å", "Sr2": "4 O at 2.63 Å, 4 Cl at 3.08 Å, 1 Sr at 3.26 Å, 4 Zn at 3.31 Å and 1 Br at 3.43 Å", "Zn": "4 O at 2.04 Å, 1 Cl at 2.71 Å and 1 Br at 3.04 Å [ZnO₄ClBr octahedron]", "O": "2 Zn at 2.04 Å (178° apart) and 4 Sr (2 at 2.59 and 2 at 2.63 Å)", "Br": "1 Zn at 3.04 Å and 5 Sr (4 at 3.20 and 1 at 3.43 Å)", "Cl": "1 Zn at 2.71 Å and 5 Sr (4 at 3.08 and 1 at 3.74 Å)"}, "lowest_mixture_of_other_formulas": [{"formula": "SrZnO2", "space_group": "Pnma", "share_of_atoms": 0.381, "formation_energy_eV_per_atom": -2.323, "structure_is_from": "the Materials Project"}, {"formula": "Sr4OBr6", "space_group": "P6_3mc", "share_of_atoms": 0.262, "formation_energy_eV_per_atom": -2.58, "structure_is_from": "the Materials Project"}, {"formula": "Sr4OCl6", "space_group": "P6_3mc", "share_of_atoms": 0.262, "formation_energy_eV_per_atom": -2.928, "structure_is_from": "the Materials Project"}, {"formula": "ZnO", "space_group": "P6_3mc", "share_of_atoms": 0.095, "formation_energy_eV_per_atom": -1.636, "structure_is_from": "the Materials Project"}], "energy_above_that_mixture_meV_per_atom": 15}, "notes_on_the_results": {"notes": ["Through its 4 O, 4 Br and 1 Cl, Sr1 shares faces with 5 Sr and 4 Zn, edges with 4 Sr, and corners with 8 Sr and 1 Zn. Through its 4 O, 1 Br and 4 Cl, Sr2 shares faces with 5 Sr and 4 Zn, edges with 4 Sr, and corners with 8 Sr and 1 Zn. Through its 4 O, 1 Br and 1 Cl, Zn shares faces with 8 Sr, and corners with 2 Sr and 4 Zn (Zn–O–Zn 178°).", "The formation energy is relative to fcc Sr (ferromagnetic in r²SCAN, unlike the real metal; the moments lower that metal by about 8 meV per Sr atom), hcp Zn, O₂ molecules, solid Br₂ and Cl₂ molecules.", "No moments survive from a start with parallel spins.", "The band gap is indirect, from the zone-boundary point k = (0.5, 0.5, 0) to Γ. The least direct gap lies at the zone-boundary point k = (0.5, 0.5, 0.5). Here k is in the reciprocal axes of the conventional cell."]}, "run_times": {"relaxation_and_ground_state": ["The learned potential PET-MAD, first guess at the structure, which DFT may not use (7 atoms): 10 s on 4 vCPUs (Intel Xeon).", "r²SCAN single point, 2 runs (7 atoms): 9 s (64 k-points, spin-polarised) and 13 s (400 k-points) on 4 vCPUs (Intel Xeon).", "r²SCAN relaxation (7 atoms, 64 k-points, 5 steps): 10 s on 4 vCPUs (Intel Xeon).", "r²SCAN single point with band energies, 2 runs (7 atoms, 64 k-points): 7 s (bands at 10 k-points) and 18 s (bands at 54 k-points) on 4 vCPUs (Intel Xeon).", "Together these used 4.5 vCPU-minutes."]}}